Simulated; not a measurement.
{"series": "cyclo[CCHCHCHCHCH]* → cyclo[CCCHCHCHCH]* + H*, on the clean faces of conductors", "what_changes": "the face", "about": "These values are gathered from the members' own records, and the series may have further members that aren't given here. A pair of members is compared in the methods that have both. The methods disagree on it if two put it in opposite orders, each by more than any stated margin, and it's otherwise too close to tell if one is within that margin. Signs are counted likewise. A percentage is null where the mean size is within the margin. Agreement between methods doesn't show that they're right.", "quantities": [{"quantity": "the reaction's energy, in eV", "methods_and_checks": ["Plane-wave PAW DFT. rev-vdW-DF2 made the structures and vibrations, from starts that learned potentials proposed, and r²SCAN+rVV10, optB88-vdW and RPBE are single points on those structures. optB88-vdW is close kin to rev-vdW-DF2, so their agreement shows little, and RPBE has no dispersion, so it binds large fragments too weakly. A star marks what is adsorbed. Each fragment is alone in its cell on a clean face, where a film that grows is crowded and rough. Energies are electronic, with no zero-point energy unless they say so. Against 9 binding energies of H, O and small molecules on Ru, Rh and Ir, derived from measurements, the mean absolute error was 0.33 eV (29% of the mean size) in rev-vdW-DF2, 0.49 (43%) in r²SCAN+rVV10, 0.33 (29%) in optB88-vdW and 0.29 (25%) in RPBE. In rev-vdW-DF2, all of them were too strong. RPBE's error is mostly that of NH₃ and two alkanes, which it binds too weakly or not at all. In rev-vdW-DF2, 7 differences between them of over 0.2 eV (0.61 on average) were 25% off, and 100% had the right sign. So rev-vdW-DF2 missed our pass mark (0.2 eV and 25%, with differences under 50% off and 85% right in sign). Trends between faces are barely tested. No measured case had a halogen, a precursor or a large ligand, or was on Mo or a compound."], "members": [{"member": "Al₃Ti(110)", "rev-vdW-DF2": 0.24, "r²SCAN+rVV10": 0.33, "optB88-vdW": 0.24, "RPBE": 0.74}, {"member": "C54-TiSi₂(111)", "rev-vdW-DF2": -0.1, "r²SCAN+rVV10": -0.1, "optB88-vdW": -0.1, "RPBE": 0.07}, {"member": "C54-TiSi₂(131)", "rev-vdW-DF2": 0.2, "r²SCAN+rVV10": 0.16, "optB88-vdW": 0.18, "RPBE": 0.31}, {"member": "CsCl-type RuSi(110)", "rev-vdW-DF2": 0.55, "r²SCAN+rVV10": 0.63, "optB88-vdW": 0.55, "RPBE": 0.35}, {"member": "Ir(100)", "rev-vdW-DF2": -0.3, "r²SCAN+rVV10": -0.36, "optB88-vdW": -0.32, "RPBE": -0.43}, {"member": "Ir(111)", "rev-vdW-DF2": 0.26, "r²SCAN+rVV10": 0.37, "optB88-vdW": 0.09, "RPBE": -0.25}, {"member": "Ir(211)", "rev-vdW-DF2": 0.04, "r²SCAN+rVV10": 0.06, "optB88-vdW": -0.01, "RPBE": -0.25}, {"member": "Mo(110)", "rev-vdW-DF2": -0.33, "r²SCAN+rVV10": -0.38, "optB88-vdW": -0.47, "RPBE": -0.77}, {"member": "Mo(321)", "rev-vdW-DF2": -0.59, "r²SCAN+rVV10": -0.66, "optB88-vdW": -0.59, "RPBE": -0.59}, {"member": "Mo₃Si(110)", "rev-vdW-DF2": 0.37, "r²SCAN+rVV10": 0.4, "optB88-vdW": 0.41, "RPBE": 0.28}, {"member": "Mo₅Si₃(110)", "rev-vdW-DF2": -0.53, "r²SCAN+rVV10": -0.67, "optB88-vdW": -0.5, "RPBE": -0.46}, {"member": "Pt(111)", "rev-vdW-DF2": 0.05, "r²SCAN+rVV10": 0.18, "optB88-vdW": -0.06, "RPBE": -0.48}, {"member": "Rh(100)", "rev-vdW-DF2": -0.05, "r²SCAN+rVV10": -0.08, "optB88-vdW": -0.08, "RPBE": -0.18}, {"member": "Rh(111)", "rev-vdW-DF2": 0.38, "r²SCAN+rVV10": 0.47, "optB88-vdW": 0.28, "RPBE": -0.12}, {"member": "Rh(211)", "rev-vdW-DF2": 0.13, "r²SCAN+rVV10": 0.21, "optB88-vdW": 0.15, "RPBE": 0.03}, {"member": "Ru(0001)", "rev-vdW-DF2": 0.42, "r²SCAN+rVV10": 0.5, "optB88-vdW": 0.29, "RPBE": -0.09}, {"member": "Ru(10-11)", "rev-vdW-DF2": -0.23, "r²SCAN+rVV10": -0.28, "optB88-vdW": -0.19, "RPBE": -0.21}, {"member": "Ru(10-15)", "rev-vdW-DF2": 0.05, "r²SCAN+rVV10": 0.12, "optB88-vdW": 0.07, "RPBE": 0.03}, {"member": "RuAl(100)", "rev-vdW-DF2": 0.32, "r²SCAN+rVV10": 0.57, "optB88-vdW": 0.23, "RPBE": 0.36}, {"member": "TiSi(210)", "rev-vdW-DF2": 0.36, "r²SCAN+rVV10": 0.41, "optB88-vdW": 0.44, "RPBE": 0.45}, {"member": "Ti₅Si₃(0001)", "note": "cyclo[CCHCHCHCHCH]* has no spin in r²SCAN+rVV10, which would make the slab a stronger magnet. Its energy includes rev-vdW-DF2's change with spin less the clean slab's, of -0.02 eV. cyclo[CCHCHCHCHCH]* had the program's warning on its electronic state: unconfirmed state. cyclo[CCCHCHCHCH]* has no spin in r²SCAN+rVV10, which would make the slab a stronger magnet. Its energy includes rev-vdW-DF2's change with spin less the clean slab's, of -0.01 eV. cyclo[CCCHCHCHCH]* had the program's warning on its electronic state: unconfirmed state. H* has no spin in r²SCAN+rVV10, which would make the slab a stronger magnet. Its energy includes rev-vdW-DF2's change with spin less the clean slab's, of -0.03 eV. H* had the program's warning on its electronic state: changed order, unconfirmed state.", "rev-vdW-DF2": -1.45, "r²SCAN+rVV10": -1.6, "optB88-vdW": -1.55, "RPBE": -1.7}, {"member": "hexagonal MoSi₂(10-11)", "rev-vdW-DF2": -0.47, "r²SCAN+rVV10": -0.58, "optB88-vdW": -0.4, "RPBE": 0.31}, {"member": "tetragonal MoSi₂(110)", "rev-vdW-DF2": -0.2, "r²SCAN+rVV10": -0.21, "optB88-vdW": -0.32, "RPBE": -0.47}, {"member": "tetragonal WSi₂(112)", "rev-vdW-DF2": 0.18, "r²SCAN+rVV10": 0.09, "optB88-vdW": 0.18, "RPBE": 0.4}, {"member": "β-Mo₂N(001)", "rev-vdW-DF2": -0.09, "r²SCAN+rVV10": -0.04, "optB88-vdW": -0.05, "RPBE": -0.06}], "agreement": {"margin": 0.05, "all methods but RPBE": {"on_each_member's_sign": {"agree": 20, "disagree": 1, "too_close_to_tell": 4}, "on_each_pair's_order": {"agree": 252, "disagree": 15, "too_close_to_tell": 33}}, "all methods": {"on_each_member's_sign": {"agree": 14, "disagree": 7, "too_close_to_tell": 4}, "on_each_pair's_order": {"agree": 194, "disagree": 64, "too_close_to_tell": 42}}, "r²SCAN+rVV10 against rev-vdW-DF2": {"on_each_member's_sign": {"agree": 20, "disagree": 0, "too_close_to_tell": 5}, "on_each_pair's_order": {"agree": 269, "disagree": 3, "too_close_to_tell": 28}, "mean_difference": 0.0132, "mean_absolute_difference_as_percent_of_the_mean_size": 24.5, "mean_absolute_difference_in_changes_between_members_as_percent_of_their_mean_size": 23.3}, "optB88-vdW against rev-vdW-DF2": {"on_each_member's_sign": {"agree": 20, "disagree": 0, "too_close_to_tell": 5}, "on_each_pair's_order": {"agree": 262, "disagree": 5, "too_close_to_tell": 33}, "mean_difference": -0.0296, "mean_absolute_difference_as_percent_of_the_mean_size": 18.0, "mean_absolute_difference_in_changes_between_members_as_percent_of_their_mean_size": 17.6}, "RPBE against rev-vdW-DF2": {"on_each_member's_sign": {"agree": 15, "disagree": 5, "too_close_to_tell": 5}, "on_each_pair's_order": {"agree": 204, "disagree": 52, "too_close_to_tell": 44}, "mean_difference": -0.0776, "mean_absolute_difference_as_percent_of_the_mean_size": 76.0, "mean_absolute_difference_in_changes_between_members_as_percent_of_their_mean_size": 75.8}}}, {"quantity": "the barrier, as the rise from the reactants to the highest of them, the top and the products, in eV", "methods_and_checks": ["Plane-wave PAW DFT. rev-vdW-DF2 made the structures and vibrations, from starts that learned potentials proposed, and r²SCAN+rVV10, optB88-vdW and RPBE are single points on those structures. optB88-vdW is close kin to rev-vdW-DF2, so their agreement shows little, and RPBE has no dispersion, so it binds large fragments too weakly. A star marks what is adsorbed. Each fragment is alone in its cell on a clean face, where a film that grows is crowded and rough. Energies are electronic, with no zero-point energy unless they say so. Against 15 barriers of small molecules on Ru, Rh, Ir and NiAl, derived from measurements (three are those of functionals that match molecular beams, one of them RPBE), the mean absolute error was 0.41 eV (46% of the mean size) in rev-vdW-DF2, 0.50 (55%) in r²SCAN+rVV10, 0.35 (39%) in optB88-vdW and 0.16 (18%) in RPBE. On average rev-vdW-DF2 put the 7 from the gas 0.56 eV (77%) too low, the 5 splittings on the surface 0.29 eV (31%) too low and the 3 recombinations 0.28 eV (22%) too high. In rev-vdW-DF2, 29 differences between them of over 0.2 eV (0.87 on average) were 58% off, and 86% had the right sign. So rev-vdW-DF2 missed our pass mark (0.2 eV and 25%, with differences under 50% off and 85% right in sign). RPBE met it. Trends between faces are barely tested. No measured case had a halogen, a precursor or a large ligand, or was on Mo or a silicide."], "members": [{"member": "Al₃Ti(110)", "rev-vdW-DF2": 0.84, "r²SCAN+rVV10": 0.91, "optB88-vdW": 0.9, "RPBE": 1.17}, {"member": "C54-TiSi₂(111)", "rev-vdW-DF2": 1.25, "r²SCAN+rVV10": 1.33, "optB88-vdW": 1.29, "RPBE": 1.28}, {"member": "C54-TiSi₂(131)", "rev-vdW-DF2": 0.87, "r²SCAN+rVV10": 0.9, "optB88-vdW": 0.95, "RPBE": 1.02}, {"member": "CsCl-type RuSi(110)", "rev-vdW-DF2": 0.93, "r²SCAN+rVV10": 1.01, "optB88-vdW": 0.96, "RPBE": 0.74}, {"member": "Ir(100)", "rev-vdW-DF2": 0.37, "r²SCAN+rVV10": 0.36, "optB88-vdW": 0.37, "RPBE": 0.25}, {"member": "Ir(111)", "rev-vdW-DF2": 1.01, "r²SCAN+rVV10": 1.17, "optB88-vdW": 0.84, "RPBE": 0.51}, {"member": "Ir(211)", "rev-vdW-DF2": 0.98, "r²SCAN+rVV10": 1.05, "optB88-vdW": 1.03, "RPBE": 1.01}, {"member": "Mo(110)", "rev-vdW-DF2": 0.86, "r²SCAN+rVV10": 0.88, "optB88-vdW": 0.9, "RPBE": 0.9}, {"member": "Mo(321)", "rev-vdW-DF2": 0.51, "r²SCAN+rVV10": 0.54, "optB88-vdW": 0.56, "RPBE": 0.51}, {"member": "Mo₃Si(110)", "rev-vdW-DF2": 0.78, "r²SCAN+rVV10": 0.85, "optB88-vdW": 0.81, "RPBE": 0.66}, {"member": "Mo₅Si₃(110)", "rev-vdW-DF2": 0.77, "r²SCAN+rVV10": 0.8, "optB88-vdW": 0.88, "RPBE": 1.06}, {"member": "Pt(111)", "rev-vdW-DF2": 0.84, "r²SCAN+rVV10": 1.04, "optB88-vdW": 0.72, "RPBE": 0.32}, {"member": "Rh(100)", "rev-vdW-DF2": 0.49, "r²SCAN+rVV10": 0.51, "optB88-vdW": 0.49, "RPBE": 0.39}, {"member": "Rh(111)", "rev-vdW-DF2": 1.03, "r²SCAN+rVV10": 1.14, "optB88-vdW": 0.94, "RPBE": 0.56}, {"member": "Rh(211)", "rev-vdW-DF2": 0.75, "r²SCAN+rVV10": 0.81, "optB88-vdW": 0.81, "RPBE": 0.79}, {"member": "Ru(0001)", "rev-vdW-DF2": 1.08, "r²SCAN+rVV10": 1.18, "optB88-vdW": 0.96, "RPBE": 0.61}, {"member": "Ru(10-11)", "rev-vdW-DF2": 0.48, "r²SCAN+rVV10": 0.5, "optB88-vdW": 0.51, "RPBE": 0.5}, {"member": "Ru(10-15)", "rev-vdW-DF2": 0.77, "r²SCAN+rVV10": 0.84, "optB88-vdW": 0.82, "RPBE": 0.81}, {"member": "RuAl(100)", "rev-vdW-DF2": 1.25, "r²SCAN+rVV10": 1.3, "optB88-vdW": 1.32, "RPBE": 1.43}, {"member": "TiSi(210)", "rev-vdW-DF2": 0.97, "r²SCAN+rVV10": 1.06, "optB88-vdW": 1.01, "RPBE": 0.95}, {"member": "Ti₅Si₃(0001)", "note": "cyclo[CCHCHCHCHCH]* has no spin in r²SCAN+rVV10, which would make the slab a stronger magnet. Its energy includes rev-vdW-DF2's change with spin less the clean slab's, of -0.02 eV. cyclo[CCHCHCHCHCH]* had the program's warning on its electronic state: unconfirmed state. cyclo[CCCHCHCHCH]* has no spin in r²SCAN+rVV10, which would make the slab a stronger magnet. Its energy includes rev-vdW-DF2's change with spin less the clean slab's, of -0.01 eV. cyclo[CCCHCHCHCH]* had the program's warning on its electronic state: unconfirmed state. H* has no spin in r²SCAN+rVV10, which would make the slab a stronger magnet. Its energy includes rev-vdW-DF2's change with spin less the clean slab's, of -0.03 eV. H* had the program's warning on its electronic state: changed order, unconfirmed state. The top has no spin in r²SCAN+rVV10, which would make the slab a stronger magnet. Its energy includes rev-vdW-DF2's change with spin less the clean slab's, of -0.02 eV. The top had the program's warning on its electronic state: unconfirmed state.", "rev-vdW-DF2": 0.59, "r²SCAN+rVV10": 0.62, "optB88-vdW": 0.65, "RPBE": 0.7}, {"member": "hexagonal MoSi₂(10-11)", "rev-vdW-DF2": 0.92, "r²SCAN+rVV10": 0.96, "optB88-vdW": 1.02, "RPBE": 1.24}, {"member": "tetragonal MoSi₂(110)", "rev-vdW-DF2": 0.34, "r²SCAN+rVV10": 0.36, "optB88-vdW": 0.33, "RPBE": 0.26}, {"member": "tetragonal WSi₂(112)", "rev-vdW-DF2": 1.61, "r²SCAN+rVV10": 1.66, "optB88-vdW": 1.71, "RPBE": 1.95}, {"member": "β-Mo₂N(001)", "rev-vdW-DF2": 0.42, "r²SCAN+rVV10": 0.45, "optB88-vdW": 0.43, "RPBE": 0.42}], "agreement": {"margin": 0.05, "all methods but RPBE": {"on_each_member's_sign": {"agree": 25, "disagree": 0}, "on_each_pair's_order": {"agree": 233, "disagree": 20, "too_close_to_tell": 47}}, "all methods": {"on_each_member's_sign": {"agree": 25, "disagree": 0}, "on_each_pair's_order": {"agree": 195, "disagree": 60, "too_close_to_tell": 45}}, "r²SCAN+rVV10 against rev-vdW-DF2": {"on_each_member's_sign": {"agree": 25, "disagree": 0}, "on_each_pair's_order": {"agree": 261, "disagree": 1, "too_close_to_tell": 38}, "mean_difference": 0.0608, "mean_absolute_difference_as_percent_of_the_mean_size": 7.4, "mean_absolute_difference_in_changes_between_members_as_percent_of_their_mean_size": 14.5}, "optB88-vdW against rev-vdW-DF2": {"on_each_member's_sign": {"agree": 25, "disagree": 0}, "on_each_pair's_order": {"agree": 243, "disagree": 13, "too_close_to_tell": 44}, "mean_difference": 0.02, "mean_absolute_difference_as_percent_of_the_mean_size": 7.3, "mean_absolute_difference_in_changes_between_members_as_percent_of_their_mean_size": 22.2}, "RPBE against rev-vdW-DF2": {"on_each_member's_sign": {"agree": 25, "disagree": 0}, "on_each_pair's_order": {"agree": 206, "disagree": 52, "too_close_to_tell": 42}, "mean_difference": -0.0268, "mean_absolute_difference_as_percent_of_the_mean_size": 21.8, "mean_absolute_difference_in_changes_between_members_as_percent_of_their_mean_size": 81.8}}}]}